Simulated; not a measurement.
{"formula": "Na2Th(PO4)2", "space_group": "C2/c", "property": "relaxed structure and formation energy", "method": {"name": "r²SCAN", "program": "our DFT code", "known_error": "On oxides and halides in our tests, it missed measured formation enthalpies by 0.07 eV per atom and volumes by 1% on average. Its competing phases and elements may have used any of our builds. Put on one zero, their energies agreed within 0.13 meV per atom in nine of ten, but about one magnetic run in fifty ended in another state."}, "notes": ["The values with spin–orbit coupling rest on a further run, with no atom moved. All the others leave it out. In our tests on ThN and ThTe, the coupling raised the formation energy by 0.01 eV per atom in our DFT code, but by 0.06 and 0.03 in VASP.", "The hull is built from a list of measured and predicted phases of these elements, in the same method. Most of those were relaxed by a learned potential and then loosely by DFT, which in a few left the potential's cell as it was.", "In our tests the cohesive energies of Th to Cm missed by up to 1 eV per atom.", "A label such as Na1 counts that element's sites, in the structure's order.", "The formation energy is relative to bcc Na, fcc Th, black P (measured enthalpies usually start from red P or else from white P, which lies higher) and O₂ molecules.", "Our list of phases has no other structure of this formula, so none was compared.", "Thorium has no stable isotope, so this crystal is radioactive.", "The gap in r²SCAN is typically 20 to 30% too narrow, by our tests.", "With spin–orbit coupling a gap in r²SCAN is usually too narrow, so it needn't be nearer the real one than the gap without."], "caution": "Some of these results are doubtful; see the notes after them.", "structure": {"cell": {"a": 7.038, "b": 21.792, "c": 9.084, "beta": 111.24}, "sites": [["Na", "8f", 0.1072, 0.1891, 0.458], ["Na", "8f", 0.1262, 0.4372, 0.4954], ["Th", "4e", 0, 0.7029, 0.25], ["Th", "4e", 0, 0.9271, 0.25], ["P", "8f", 0.1798, 0.3106, 0.1495], ["P", "8f", 0.186, 0.0658, 0.1247], ["O", "8f", 0.0238, 0.3109, 0.4915], ["O", "8f", 0.035, 0.0809, 0.482], ["O", "8f", 0.1425, 0.1945, 0.9137], ["O", "8f", 0.1986, 0.2527, 0.2523], ["O", "8f", 0.2015, 0.0106, 0.233], ["O", "8f", 0.2088, 0.3687, 0.2491], ["O", "8f", 0.2219, 0.3785, 0.768], ["O", "8f", 0.2044, 0.4474, -0.0089]], "relaxed_in": "r²SCAN", "before_relaxation": {"source": "a measured one from the Crystallography Open Database", "space_group": "C2/c", "cell": {"a": 7.01, "b": 21.5, "c": 9.12, "beta": 111}, "sites": [["Na", "8f", 0.105, 0.19, 0.44], ["Na", "8f", 0.122, 0.438, 0.49], ["Th", "4e", 0, 0.7032, 0.25], ["Th", "4e", 0, 0.9274, 0.25], ["P", "8f", 0.177, 0.311, 0.152], ["P", "8f", 0.187, 0.065, 0.122], ["O", "8f", 0.018, 0.309, 0.499], ["O", "8f", 0.031, 0.08, 0.479], ["O", "8f", 0.132, 0.197, 0.892], ["O", "8f", 0.199, 0.252, 0.257], ["O", "8f", 0.205, 0.01, 0.231], ["O", "8f", 0.207, 0.372, 0.247], ["O", "8f", 0.21, 0.379, 0.796], ["O", "8f", 0.211, 0.446, 0]]}}, "values": {"formation_energy_eV_per_atom": -2.899, "energy_above_hull_meV_per_atom": 0, "cohesive_energy_eV_per_atom": 5.79, "band_gap_eV": 5.62, "gap_is_direct": true, "least_direct_gap_eV": 5.62, "density_g_per_cm3": 4.79, "volume_Å3_per_atom": 12.49, "magnetic_order": "none", "formation_energy_with_spin_orbit_eV_per_atom": -2.899, "band_gap_with_spin_orbit_eV": 5.51, "least_direct_gap_with_spin_orbit_eV": 5.51, "dimensions_of_bonding": 3, "is_polar": false, "nearest_neighbours_Å": {"P–O": 1.53, "Th–O": 2.33, "Na–O": 2.35}, "neighbours": {"Na1": "10 O at 2.44 to 3.10 Å", "Na2": "9 O at 2.35 to 3.19 Å [1 more O at 3.47 Å]", "Th1": "8 O at 2.33 to 2.67 Å [2 more O at 3.18 Å]", "Th2": "10 O (8 at 2.35 to 2.55 and 2 at 3.03 Å)", "P1 and P2": "4 O at 1.53 to 1.56 Å", "O1 and O4": "1 P at 1.54 to 1.55 Å, 1 Th at 2.39 to 2.43 Å and 3 Na at 2.47 to 2.84 Å", "O2 and O8": "1 P at 1.54 Å, 2 Na at 2.35 to 2.58 Å and 1 Th at 2.54 to 2.55 Å", "O3": "1 P at 1.56 Å, 1 Na at 2.44 Å and 2 Th at 2.67 and 3.03 Å", "O5": "1 P at 1.53 Å, 1 Th at 2.35 Å and 2 Na at 2.59 and 3.19 Å", "O6": "1 P at 1.53 Å, 1 Th at 2.41 Å and 3 Na (1 at 2.80, 1 at 2.92 and 1 at 2.99 Å)", "O7": "1 P at 1.54 Å, 1 Th at 2.33 Å and 3 Na (1 at 2.65, 1 at 3.02 and 1 at 3.10 Å)"}, "shortest_distances_of_other_pairs_Å": {"Th–P": 3.15, "Na–P": 3.22, "Na–Na": 3.25, "Na–Th": 3.82}, "lowest_mixture_of_other_formulas": [{"formula": "NaTh2(PO4)3", "space_group": "Cc", "share_of_atoms": 0.554, "formation_energy_eV_per_atom": -3.114, "structure_is_from": "the Materials Project"}, {"formula": "Na4P2O7", "space_group": "P2_12_12_1", "share_of_atoms": 0.4, "formation_energy_eV_per_atom": -2.422, "structure_is_from": "the Materials Project"}, {"formula": "ThO2", "space_group": "Fm-3m", "share_of_atoms": 0.046, "formation_energy_eV_per_atom": -4.194, "structure_is_from": "the Materials Project"}], "energy_above_that_mixture_meV_per_atom": -12}, "measured": ["Measured at an unlisted temperature: a = 7.010 Å, b = 21.500 Å, c = 9.120 Å and β = 111.00° (Documenta Chemica Yugoslavica. Croatica Chemica Acta 57, 597, 1984; COD 1529959). The relaxed volume is 1.2% larger. In the measured cell, the relaxed fractional coordinates put every atom within 0.30 Å of its measured place. One Th atom's 8 nearest O in the measured crystal lie at a mean of 2.37 Å, and in the relaxed one the same atoms lie at a mean of 2.46 Å. Either the calculation or the measurement may be at fault, since published coordinates are often much less sure than the cell.", "Measured: volume 12.34 Å³/atom (diffraction)."], "notes_on_the_results": {"notes": ["DFT reaches this structure both by itself and after a learned potential has taken the relaxation's first steps. No distortion of lower symmetry was looked for, except any that an order of spins or orbitals brings, so the crystal may be unstable against one.", "In a separate calculation of its elastic constants at 0 K, a strain lowered the structure's energy, so it came out mechanically unstable. These values are for it undistorted.", "Through its 10 O, Na1 shares faces with 3 Na and 3 Th, edges with 1 Th and 3 P, and corners with 5 Na and 4 P. Through its 9 O, Na2 shares faces with 1 Na and 1 Th, edges with 2 Na, 3 Th and 3 P, and corners with 5 Na and 3 P. Through its 8 O, Th1 shares faces with 4 Na, edges with 4 Na, 1 Th and 2 P, and corners with 4 P. Through its 10 O, Th2 shares faces with 4 Na, edges with 4 Na, 1 Th and 4 P, and corners with 2 P. Through its 4 O, P1 shares edges with 3 Na and 2 Th, and corners with 4 Na and 1 Th. Through its 4 O, P2 shares edges with 3 Na and 1 Th, and corners with 3 Na and 2 Th.", "The relaxed crystal is itself among the listed phases, and the Materials Project or the COD lists a sample in its space group.", "No moments survive from a start with parallel spins.", "The band gap is direct, at Γ. The conduction bands are as low at a point near k = (0.3, 0, −0.15), to within 0.01 eV. Here k is in the reciprocal axes of the conventional cell.", "Its band edges weren't searched for again with spin–orbit coupling, so its gap with that may be too wide."]}, "run_times": {"relaxation_and_ground_state": ["The learned potential PET-MAD, first guess at the structure, which DFT may not use (52 atoms): 22 s on 4 vCPUs (AMD EPYC).", "Our DFT code, r²SCAN single point, 3 runs (52 atoms): from 12 s (20 k-points, spin-polarised) to 21 s (81 k-points) on 16 vCPUs (AMD EPYC), summing to 54 s.", "Our DFT code, r²SCAN single point (52 atoms, 10 k-points): 20 s on 4 vCPUs (AMD EPYC).", "Our DFT code, r²SCAN relaxation, 2 runs (52 atoms, 7 steps): 17 s (20 k-points) and 19 s (10 k-points) on 16 vCPUs (AMD EPYC).", "Our DFT code, r²SCAN single point with band energies, 2 runs (52 atoms, 20 k-points): 30 s (bands at 40 k-points) and 41 s (bands at 63 k-points) on 16 vCPUs (AMD EPYC).", "Our DFT code, r²SCAN+SOC single point with band energies (52 atoms, 10 k-points, bands at 12 k-points): 37 s on 16 vCPUs (AMD EPYC).", "Together these used 56 vCPU-minutes."]}}